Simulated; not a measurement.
{"formula": "K2NaH2IO6·4H2O", "space_group": "P-1", "property": "refractive index and optical absorption", "method": {"name": "r²SCAN+rVV10 by independent particles, moved to HSE06's gap, without excitons, local fields, phonons or spin–orbit coupling", "program": "dft", "known_error": "In our tests on 54 crystals with direct gaps over 1.2 eV, it missed the refractive index measured below the gap by 3% on average, while Abbe numbers were about a quarter too high, and absorption near the edge was often only half the measured."}, "notes": ["If p, d or f levels of I form a band edge, spin–orbit coupling mixes them, which can brighten a weak or forbidden transition, though not one that parity forbids, and can shrink the spread between polarisations.", "The remaining notes are on the crystal's structure and ground state.", "The gap in r²SCAN+rVV10 is typically 20 to 30% too narrow, by our tests."], "structure": {"cell": {"a": 6.637, "b": 7.274, "c": 10.571, "alpha": 97.63, "beta": 107.85, "gamma": 93.65}, "sites": [["K", "2i", 0.0605, 0.3123, 0.1479], ["K", "2i", 0.122, 0.3521, 0.6257], ["Na", "2i", 0.2743, 0.805, 0.2335], ["H", "2i", 0.0754, 0.097, 0.3815], ["H", "2i", 0.1639, 0.1535, 0.8649], ["H", "2i", 0.1885, 0.3655, 0.9313], ["H", "2i", 0.3149, 0.1148, 0.389], ["H", "2i", 0.3089, 0.0234, 0.572], ["H", "2i", 0.3553, 0.6217, -0.0111], ["H", "2i", 0.3627, 0.6459, 0.4705], ["H", "2i", 0.3464, 0.0181, 0.0405], ["H", "2i", 0.3823, 0.4743, 0.3707], ["H", "2i", 0.4295, 0.5079, 0.1095], ["I", "2i", 0.367, 0.8279, 0.7518], ["O", "2i", 0.0879, 0.2677, 0.867], ["O", "2i", 0.1014, 0.7428, 0.633], ["O", "2i", 0.2026, 0.0271, 0.4006], ["O", "2i", 0.262, 0.9561, 0.8761], ["O", "2i", 0.3011, 0.5828, 0.3759], ["O", "2i", 0.3118, 0.5785, 0.0629], ["O", "2i", 0.344, 0.0635, 0.1334], ["O", "2i", 0.3672, 0.0594, 0.6713], ["O", "2i", 0.3824, 0.6184, 0.8344], ["O", "2i", 0.5082, 0.7292, 0.6349]], "relaxed_in": "r²SCAN+rVV10", "starting_structure": "a measured one from the Crystallography Open Database"}, "values": {"refractive_index_at_long_wavelengths": 1.59, "electronic_permittivity": 2.53, "refractive_index_at_589_nm": 1.61, "refractive_index_at_589_nm_by_polarisation": {"at 41° from a": 1.59, "at 42° from c": 1.61, "at 51° from b": 1.62}, "birefringence_at_long_wavelengths": 0.03, "birefringence_at_589_nm": 0.031, "abbe_number": 55, "onset_of_direct_absorption_at_1_per_μm_eV": 5.39, "onset_above_band_gap_eV": 0.63, "onset_of_direct_absorption_at_10_per_μm_eV": 5.89, "direct_absorption_at_589_nm_per_μm": 0, "efficiency_of_an_ideal_solar_cell_0.5_μm_thick_by_direct_absorption_percent": 0.0}, "ground_state": {"method": "r²SCAN+rVV10", "program": "dft", "energy_above_hull_meV_per_atom": 0, "magnetic_order": "none"}, "notes_on_the_results": {"notes": ["Every transition is moved up by 1.24 eV, which makes the least direct gap 4.76 eV, as in HSE06. That is also its band gap.", "The transition across r²SCAN+rVV10's least direct gap, at Γ, is forbidden or nearly so: its Kane energy 2|p|²/m is under 0.01 eV. The first transition at that point whose mean Kane energy is 1 eV or more lies 1.12 eV higher.", "Direct absorption that is under 1 per μm, but can still matter in a thick piece, begins at the least direct gap of 4.76 eV.", "Some polarisation reaches 1 per μm at 5.17 eV, and at 5.63 eV all of them do, a spread of 0.46 eV. The first polarisation lies at 18° from c and the last nearly perpendicular to the ac plane, 77° apart.", "Up to 12 eV, the mean ε₂, smoothed, has peaks of 1.3 at 6.5 eV and 3.1 at 10.8 eV.", "The onsets share the error of HSE06's gap. In our tests on crystals other than halides to which it gave 4 to 6 eV, HSE06 missed 14 measured band gaps by 0.4 eV on average, nearly always too narrow, and 28 edges of absorption by as much, either way."]}, "run_times": {"this_property": ["HSE06 single point with band energies (48 atoms, 12 k-points, bands at 6 k-points): 43 s on 16 vCPUs (AMD EPYC).", "r²SCAN+rVV10 single point with independent-particle optics, 2 runs (48 atoms, 40 k-points): 33 s (1 k-point for the optics, 73 empty bands) and 6.0 min (116 empty bands) on 16 vCPUs (AMD EPYC).", "Together these used 1.9 vCPU-hours."]}}